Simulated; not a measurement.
{"material": "amorphous TiO₂", "defect": "Eu in place of Ti", "method": "These results are calculated by density functional theory, in the hybrid HSE06 unless a key names another functional. The film is modelled by 6 periodic cells, with no surface, which were chosen from 8 for a low energy and a wide gap. First the learned potential PET-MAD-S 1.6 quenched them from the melt at about 50 K/ps, with springs to keep hot anions from pairing. r²SCAN then aged each by keeping whichever of over 100 local disturbances lowered it, and r²SCAN+rVV10 relaxed it to zero stress. Plain r²SCAN then relaxed its atoms once more. Each site is a random Ti atom of a cell. The film only relaxes about the defect, and isn't melted or annealed with it, so an impurity that was there during growth may be bonded otherwise. Our plane-wave PAW DFT code relaxed each charge at fixed volume and spin, first in r²SCAN (500 eV) from distorted starts and from the neighbouring charges' structures, and then in HSE06 (450 eV) from the best of those, at Γ. Spin–orbit coupling and zero-point motion are left out. Charged cells have Kumagai and Oba's correction, and vertical levels that of Gake et al., both in our own code, with the film's dielectric constants from perturbation theory in r²SCAN, at Γ in one to three of its cells.", "known_error": "In our tests, mostly on vacancies, H and main-group guests in oxides and nitrides, a site's thermodynamic level in HSE06 moved by 0.05 eV in VASP at the same structures (root mean square), by 0.2 in a cell four times as large, and by 0.2 with 60% more starts, which moved a mean of six sites by 0.1. Most hardly moved, and a few by 1 eV or more. Those starts moved HSE06's vertical levels by 0.4 eV, and formation energies in both HSE06 and r²SCAN by 0.2, apart from two sites in Si₃N₄. Where we compared them, HSE06's gaps of such cells lay from about 1.5 eV under measured ones (SiO₂ and AlN) to about 1 over (Nb₂O₅), so whether a level near an edge is in a real film's gap isn't settled.", "check_against_measurements": "In HSE06, eleven vertical levels in amorphous oxides were 0.9 eV from measured absorption, photoemission and detrapping energies (root mean square), which misses our bar of 0.6, though an absorption also has the attraction that these leave out. The error in a change was 1.2 eV, against 2.1 for predicting none. HSE06's thermodynamic levels in two silicate glasses failed against redox potentials in melts: under 80% of pairs were in order, and changes were worse than predicting none. A melt compensates each charge and these cells don't, and the errors follow the defect's charge, by about 1 eV for each unit.", "warnings": ["Where a relaxed state has an unpaired hole on the film's anions, its spin was only tried parallel to the 4f shell's."], "definitions": "A level is the Fermi level at which two relaxed charges are equal in energy, whatever barrier lies between them. A vertical level keeps the atoms of its first charge, and has no attraction between electron and hole. Each method's edges are its own highest filled and lowest empty levels of the same cell with nothing added. They can be tail states, and they and the film's own traps can lie on the miscoordinated atoms that a fast quench leaves. U is the level at which a charge gains an electron less that at which it loses one. It is given only at sites where every carrier is on or beside the defect, and the spin on the Eu changes in both steps with no bond between anions made or broken, so its mean needn't be the difference of the mean levels. A carrier counts as spread if under about half of it lies in a sphere of 15 atoms' volume. So small a cell can't hold a shallow, hydrogen-like state. A state with no unpaired electron is spin-restricted. Each method has its own state of each charge, which is the lowest that it found, except that one with a spread carrier has to be 0.7 eV lower to count, and one with a carrier trapped elsewhere 0.5 eV. Charges that weren't tried can be lower, as the film itself can trap further carriers. A bond is any contact within 0.45 Å of the covalent radii's sum that no third atom bridges at over 80°. Formation energies have the Fermi level at the method's own valence edge, and exchange atoms with distorted bcc Eu and ω-Ti. They leave out what the glass itself gained, where undoing the defect shows a gain. If the Eu held all the change, its formal valence would be the charge plus 4. An atom's spin or share is that in its Voronoi cell.", "charges_tried": ["0", "−1", "−2"], "site": "1 of 6", "place_angstrom": [0.65, 8.61, 9.5], "bonds_of_the_Ti_that_was_there_in_r2scan": "O at 1.82, O at 1.97, O at 2.02, O at 2.04, O at 2.05, O at 2.20, O at 2.36 Å", "the_host_cells_atoms_by_number_of_bonds_in_r2scan": {"O": {"2": 14, "3": 55, "4": 3}, "Ti": {"4": 1, "5": 11, "6": 22, "7": 2}}, "structure_before_relaxing_made_from_the_r2scan_host": {"lattice_angstrom": [[10.664, 0.099, 0.021], [0.099, 10.546, 0.112], [0.021, 0.118, 11.075]], "positions_angstrom": {"O1": [8.8, 3.4, 10.56], "O2": [9.72, 7.33, 10.16], "O3": [4.75, 6.49, 8.78], "O4": [3.1, 1.81, 10.62], "O5": [5.94, 9.86, 2.09], "O6": [5.13, 2.06, 8.07], "O7": [6.82, 10.5, 8.27], "O8": [3.29, 4.92, 2.75], "O9": [7.16, 10.32, 5.16], "O10": [10.29, 5.09, 1.02], "O11": [1.79, 2.48, 8.04], "O12": [2.86, 7.14, 7.31], "O13": [4.77, 0.85, 5.67], "O14": [10.26, 10.37, 5.11], "O15": [7.7, 7.9, 4.35], "O16": [4.46, 7.49, 2.28], "O17": [3.17, 9.18, 0.49], "O18": [6.52, 1.99, 11.0], "O19": [8.03, 10.03, 11.21], "O20": [10.56, 7.24, 7.83], "O21": [1.97, 7.42, 9.89], "O22": [2.68, 9.36, 2.98], "O23": [3.44, 0.05, 8.22], "O24": [3.84, 6.53, 4.94], "O25": [1.55, 10.35, 9.68], "O26": [4.18, 1.03, 3.21], "O27": [5.15, 9.0, 4.48], "O28": [8.65, 10.0, 3.05], "O29": [1.54, 6.83, 1.8], "O30": [9.84, 3.79, 7.91], "O31": [1.67, 1.27, 3.7], "O32": [7.6, 3.96, 4.65], "O33": [9.68, 2.14, 3.57], "O34": [9.09, 7.87, 1.73], "O35": [2.23, 4.7, 11.14], "O36": [9.08, 6.11, 3.54], "O37": [8.79, 5.57, 6.03], "O38": [9.51, 9.46, 8.94], "O39": [1.17, 9.17, 7.6], "O40": [0.3, 9.16, 2.86], "O41": [4.83, 3.27, 4.34], "O42": [8.1, 3.45, 1.87], "O43": [4.47, 4.78, 6.66], "O44": [0.3, 9.07, 0.34], "O45": [8.47, 1.62, 6.17], "O46": [6.2, 7.94, 11.08], "O47": [2.41, 3.32, 5.16], "O48": [3.74, 4.14, 9.2], "O49": [6.92, 1.63, 3.42], "O50": [5.19, 10.28, 10.47], "O51": [0.47, 2.68, 10.43], "O52": [5.61, 3.86, 1.54], "O53": [7.49, 5.64, 0.33], "O54": [6.21, 4.44, 9.73], "O55": [10.56, 7.53, 4.98], "O56": [2.18, 8.62, 5.2], "O57": [6.32, 6.72, 5.97], "O58": [9.71, 1.13, 1.04], "O59": [5.24, 8.75, 7.02], "O60": [1.5, 4.92, 8.7], "O61": [6.12, 5.5, 3.34], "O62": [4.41, 6.05, 11.19], "O63": [0.78, 4.79, 3.56], "O64": [0.85, 3.05, 1.94], "O65": [8.29, 8.88, 6.92], "O66": [8.31, 1.38, 9.09], "O67": [10.45, 3.67, 5.52], "O68": [1.2, 5.61, 6.14], "O69": [10.38, 1.09, 7.86], "O70": [7.39, 6.85, 8.74], "O71": [2.15, 0.57, 5.9], "O72": [7.06, 3.81, 7.34], "Ti73": [9.82, 2.92, 1.1], "Ti74": [3.1, 5.91, 9.79], "Ti75": [6.64, 3.42, 3.13], "Ti76": [5.33, 3.8, 8.12], "Ti77": [3.32, 10.65, 10.24], "Ti78": [4.73, 5.55, 1.94], "Ti79": [8.93, 7.76, 8.34], "Ti80": [7.44, 5.97, 4.61], "Ti81": [0.98, 4.05, 7.27], "Ti82": [3.41, 1.68, 4.71], "Ti83": [3.72, 8.1, 3.95], "Ti84": [9.38, 8.11, 3.58], "Ti85": [5.81, 10.7, 3.7], "Ti86": [1.64, 8.59, 1.57], "Ti87": [0.62, 2.85, 3.87], "Ti88": [4.6, 6.89, 6.95], "Ti89": [1.29, 10.05, 4.34], "Ti90": [9.83, 2.5, 9.2], "Ti91": [6.24, 6.41, 10.04], "Ti92": [1.54, 0.41, 7.6], "Ti93": [1.39, 4.95, 1.73], "Ti94": [1.28, 7.54, 6.52], "Ti95": [9.12, 6.42, 0.58], "Ti96": [3.77, 4.58, 4.9], "Ti97": [5.05, 0.29, 7.38], "Ti98": [10.35, 5.62, 4.93], "Ti99": [9.4, 9.91, 1.3], "Ti100": [5.06, 8.83, 0.93], "Ti101": [8.68, 0.77, 4.37], "Ti102": [2.23, 3.2, 9.84], "Ti103": [8.46, 3.6, 6.33], "Ti104": [6.75, 8.65, 5.86], "Ti105": [7.0, 3.58, 0.18], "Ti106": [6.84, 0.49, 10.09], "Ti107": [8.76, 10.77, 7.73], "Eu108": [0.65, 8.61, 9.5]}}, "gap_in_hse06_ev": 4.27, "gap_in_r2scan_ev": 3.01, "levels": [{"charges": "0/−1", "above_valence_edge_in_hse06_ev": 1.11, "below_conduction_edge_in_hse06_ev": 3.15, "above_valence_edge_in_r2scan_ev": 0.43, "notes_on_hse06": ["Here a carrier lies mainly on the film's atoms beyond the defect's first neighbours at charge 0, in a trap that the film has anyway or that the defect made."]}, {"charges": "−1/−2", "above_valence_edge_in_hse06_ev": 3.89, "below_conduction_edge_in_hse06_ev": 0.38, "above_valence_edge_in_r2scan_ev": 2.43}], "vertical_levels": [{"from_charge": "−2", "to_charge": "−1", "above_valence_edge_in_hse06_ev": 3.19, "below_conduction_edge_in_hse06_ev": 1.08}], "states_in_hse06": [{"charge": "0", "unpaired_electrons": 7, "carriers": "some trapped elsewhere in the film", "lowest_of_the_charges_tried_at_fermi_levels": "below 1.11 eV", "formation_energy_in_r2scan_ev": 2.92, "bonds_of_the_added_Eu": "O at 2.16, O at 2.27, O at 2.28, O at 2.31, O at 2.33, O at 2.35, O at 2.43 Å", "atoms_with_most_spin": [{"atom": "Eu108", "spin": 5.99}, {"atom": "O60", "spin": 0.62, "from_the_added_atom_angstrom": 3.9, "bonds": "Ti at 2.06, Ti at 2.12, Ti at 2.14 Å"}, {"atom": "O48", "spin": 0.39, "from_the_added_atom_angstrom": 5.4, "bonds": "Ti at 1.90, Ti at 2.02, Ti at 2.04 Å"}], "other_minima": [{"uncorrected_energy_over_this_in_hse06_ev": 0.16, "unpaired_electrons": 7}, {"uncorrected_energy_over_this_in_hse06_ev": 0.51, "unpaired_electrons": 7, "carriers": "on or beside the defect"}, {"uncorrected_energy_over_this_in_hse06_ev": 0.72, "unpaired_electrons": 7, "carriers": "on or beside the defect"}], "unpaired_electrons_tried_in_either_method": [7], "starts": {"HSE06": 4, "r²SCAN": 10}, "largest_force_ev_per_angstrom": 0.033, "relaxed_positions_of_atoms_that_moved_over_0.15_angstrom": {"O2": [9.54, 7.21, 10.16], "O21": [2.32, 7.23, 10.24], "O25": [1.63, 10.57, 9.63], "O38": [9.29, 9.43, 8.93], "O39": [1.14, 9.24, 7.42], "O40": [0.35, 9.11, 3.03], "O44": [0.34, 9.24, 0.56], "O47": [2.43, 3.35, 5.44], "O48": [3.69, 4.01, 9.11], "O60": [1.8, 4.85, 8.66], "O62": [4.57, 5.9, 11.25], "Ti74": [3.22, 5.83, 9.92], "Ti81": [1.08, 3.86, 7.0]}}, {"charge": "−1", "unpaired_electrons": 6, "carriers": "on or beside the defect", "lowest_of_the_charges_tried_at_fermi_levels": "above 1.11 eV and below 3.89 eV", "formation_energy_in_r2scan_ev": 3.34, "correction_included_in_hse06_ev": -0.14, "bonds_of_the_added_Eu": "O at 2.16, O at 2.28, O at 2.28, O at 2.32, O at 2.35, O at 2.36, O at 2.42 Å", "atoms_with_most_spin": [{"atom": "Eu108", "spin": 5.99}], "other_minima": [{"uncorrected_energy_over_this_in_hse06_ev": 0.27, "unpaired_electrons": 6}], "unpaired_electrons_tried_in_either_method": [6], "starts": {"HSE06": 2, "r²SCAN": 13}, "largest_force_ev_per_angstrom": 0.039, "relaxed_positions_of_atoms_that_moved_over_0.15_angstrom": {"O2": [9.56, 7.21, 10.16], "O6": [5.13, 2.1, 7.92], "O21": [2.41, 7.26, 10.2], "O25": [1.61, 10.57, 9.61], "O38": [9.31, 9.44, 8.92], "O39": [1.15, 9.26, 7.41], "O40": [0.33, 9.11, 3.01], "O44": [0.33, 9.21, 0.54], "O62": [4.59, 5.89, 11.24], "Ti74": [3.25, 5.8, 9.94], "Ti81": [0.92, 4.13, 7.38], "Eu108": [0.73, 8.46, 9.54]}}, {"charge": "−2", "unpaired_electrons": 7, "carriers": "on or beside the defect", "lowest_of_the_charges_tried_at_fermi_levels": "above 3.89 eV", "formation_energy_in_r2scan_ev": 5.77, "correction_included_in_hse06_ev": -0.19, "bonds_of_the_added_Eu": "O at 2.24, O at 2.36, O at 2.37, O at 2.37, O at 2.45, O at 2.45, O at 2.46 Å", "atoms_with_most_spin": [{"atom": "Eu108", "spin": 6.61}, {"atom": "Ti94", "spin": 0.15, "from_the_added_atom_angstrom": 3.1, "bonds": "O at 1.85, O at 1.93, O at 1.94, O at 1.94, O at 1.99, O at 2.04 Å"}], "unpaired_electrons_tried_in_either_method": [7], "starts": {"HSE06": 2, "r²SCAN": 12}, "largest_force_ev_per_angstrom": 0.04, "relaxed_positions_of_atoms_that_moved_over_0.15_angstrom": {"O2": [9.51, 7.18, 10.16], "O6": [5.13, 2.1, 7.9], "O11": [1.69, 2.6, 8.02], "O17": [3.14, 9.32, 0.51], "O20": [10.42, 7.25, 7.67], "O21": [2.46, 7.21, 10.43], "O25": [1.62, 10.63, 9.6], "O35": [2.3, 4.57, 11.25], "O38": [9.3, 9.46, 8.94], "O39": [1.11, 9.32, 7.32], "O44": [0.34, 9.21, 0.53], "O48": [3.75, 3.96, 9.19], "O60": [1.51, 5.01, 8.83], "O62": [4.63, 5.83, 11.24], "Ti74": [3.24, 5.8, 9.95], "Ti81": [0.91, 4.18, 7.41], "Eu108": [0.81, 8.4, 9.49]}}]}